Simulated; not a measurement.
{"formula": "Sr2InWO6", "space_group": "P2_1/c", "property": "electronic permittivity and Born charges", "method": {"name": "HSE06 perturbation theory, with the ions held, on the structure from r²SCAN+U (U = 3 eV on W), in its magnetic order", "program": "dft", "known_error": "In our tests of HSE06 on 15 magnetic insulators, beside four in which it gave no value or didn't finish, the electronic permittivity was typically 6% from the measured one, and no crystal's mean error was much over 10%, except in two compounds of Eu, whose values were 20 and 51% too high, but no tested crystal had a moment on a 4d or 5d metal."}, "notes": ["The indices and the reflectance, at normal incidence, hold well below the gap and above the vibrations, and the polarisability is by Clausius and Mossotti's relation. A single permittivity is a mean over directions, and the single index and the reflectance follow from the mean electronic permittivity. The principal indices are listed lowest first, and the birefringence is their spread.", "Tensors have x along a and y in the plane of a and b, and a Born tensor is that of the atom at its site's listed position, with a row for each direction of the field. An element's sites are numbered in the structure's order.", "The structure's stability wasn't tested in HSE06.", "The values leave out spin–orbit coupling.", "The remaining notes are on the crystal's structure and ground state.", "The gap in r²SCAN+U may be too narrow, but a U on Mo or W can also open a gap in a crystal that is really a metal.", "The magnetic orders were compared without spin–orbit coupling, which is strong on W, and can change which is lowest.", "r²SCAN+U can choose the wrong magnetic order, or give one to a crystal that really has none.", "A U can give moments to a compound with one d electron that really has none, as it does the metal SrVO₃, and VO₂, whose ions really pair."], "values": {"electronic_permittivity": 4.26, "refractive_index": 2.06, "principal_refractive_indices": [2.061, 2.063, 2.065], "birefringence": 0.003, "reflectance_below_the_gap": 0.12, "electronic_polarisability_Å3_per_formula_unit": 16.6, "electronic_permittivity_tensor": [[4.25, 0, 0], [0, 4.26, 0], [0, 0, 4.25]], "born_charges_e": [{"site": "Sr", "mean": 2.52, "tensor": [[2.6, -0.16, -0.06], [-0.09, 2.52, 0.01], [0.03, 0.06, 2.46]]}, {"site": "In", "mean": 4.06, "tensor": [[4.09, -0.3, 0.33], [0.15, 4.04, 0.04], [-0.28, 0.13, 4.03]]}, {"site": "W", "mean": 6.13, "tensor": [[6.5, 0.42, -0.47], [0.71, 6.15, -0.05], [0.18, -0.21, 5.74]]}, {"site": "O1", "mean": -2.48, "tensor": [[-1.91, -0.12, -0.36], [-0.18, -1.66, 0.13], [-0.43, 0.16, -3.88]]}, {"site": "O2", "mean": -2.67, "tensor": [[-3.36, 1.27, 0.23], [1.32, -2.84, -0.19], [0.22, -0.15, -1.79]]}, {"site": "O3", "mean": -2.47, "tensor": [[-2.62, -0.97, 0.27], [-1.0, -3.1, 0.38], [0.23, 0.24, -1.68]]}]}, "structure": {"cell": {"a": 5.706, "b": 5.747, "c": 9.895, "beta": 124.67}, "sites": [["Sr", "4e", 0.2558, 0.0315, 0.7513], ["In", "2a", 0, 0, 0], ["W", "2d", 0.5, 0, 0.5], ["O", "4e", 0.1877, 0.0202, 0.2584], ["O", "4e", 0.2662, 0.6993, 0.0323], ["O", "4e", 0.3346, 0.2215, 0.0412]], "relaxed_in": "r²SCAN+U (U = 3 eV on W)", "starting_structure": "a calculated one from the Alexandria database"}, "ground_state": {"method": "r²SCAN+U", "program": "dft", "energy_above_hull_meV_per_atom": 34, "magnetic_order": "ferromagnetic"}, "run_times": {"this_property": ["HSE06 single point (20 atoms, 18 k-points, spin-polarised): 2.7 min on 16 vCPUs (AMD EPYC).", "HSE06 DFPT permittivity and Born charges with their ground state (20 atoms, 18 k-points, further k-points of its own for the field's response, spin-polarised): 4.0 min on 32 vCPUs (AMD EPYC).", "Together these used 2.9 vCPU-hours."]}}